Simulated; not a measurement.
{"formula": "YCd3", "space_group": "Cmcm", "property": "electric field gradients and quadrupole couplings", "method": {"name": "r²SCAN", "program": "dft", "known_error": "In our tests on 74 crystals, 83 quadrupole couplings of various elements lay typically 10% from the measured ones, and within 25% four times in five, though small ones can be far off."}, "notes": ["The gradients are for atoms at rest. Vzz is the tensor's principal value of largest size. A site's number counts its element's sites in the structure's order."], "caution": "Some of these results are doubtful; see the notes after them.", "values": {"sites": {"Y": {"Vzz_1e21_V_per_m2": -3.56, "asymmetry": 0.17}, "Cd1": {"Vzz_1e21_V_per_m2": 7.71, "asymmetry": 0.3, "Vzz_axis": "along b"}, "Cd2": {"Vzz_1e21_V_per_m2": -8.24, "asymmetry": 0.69, "Vzz_axis": "at 55° to its shortest bond (to Cd)"}}}, "structure": {"cell": {"a": 7.044, "b": 10.934, "c": 4.845}, "sites": [["Y", "4c", 0, 0.1389, 0.25], ["Cd", "4c", 0, 0.6732, 0.25], ["Cd", "8g", 0.2153, 0.4076, 0.25]], "relaxed_in": "r²SCAN", "starting_structure": "a measured one from the Crystallography Open Database"}, "ground_state": {"method": "r²SCAN", "program": "dft", "energy_above_hull_meV_per_atom": 0, "magnetic_order": "none"}, "notes_on_the_results": {"notes": ["At Y, a coarser mesh of k-points may change the gradient by up to a quarter, or by 0.04 × 10²¹ V/m² where it is small."]}, "run_times": {"this_property": ["r²SCAN single point with electric field gradients, 2 runs (8 atoms): 13 s (1,100 k-points) and 19 s (2,112 k-points) on 16 vCPUs (AMD EPYC)."]}}